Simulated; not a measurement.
{"formula": "NiHfCl6", "space_group": "P-31c", "property": "lattice thermal conductivity", "of": {"temperature_K": 600}, "method": {"name": "the phonons' Boltzmann equation with three-phonon, four-phonon and isotope scattering but none by spins, and wave-like tunnelling between branches, on forces from r²SCAN+U+rVV10", "program": "The DFT code, phono3py 4.13 and FourPhonon 1.3, with our own scripts for the force constants", "known_error": "In our test of r²SCAN+rVV10 near 300 K on 14 crystals of layers or chains, and none of molecules, it was typically a factor of 1.4 from the measured value, and mostly too high. None of those was a metal or a magnet, or held hydrogen."}, "notes": ["The crystal is taken as perfectly ordered, and any mixing of its elements on one kind of site, as in a solid solution, would usually lower the conductivity, and greatly if their masses differ widely.", "The conductivity is a mean over directions, for the perfect lattice as it is at 0 K, whether or not that survives to this temperature.", "The force constants were fitted to the forces in 84 randomly displaced supercells, with Born charges found by perturbation theory with PBEsol+U, on the crystal as relaxed in that, with a U of 6.2 eV on Ni.", "The forces are those of the antiferromagnetic state that was calculated, at 0 K. Heat that the spins carry is left out, and so is their scattering of phonons. That scattering would lower the lattice's part, above all where the spins are disordered. In our test at 300 K, MnF₂, MnO and MnTe, and NiO and Fe₂O₃ with a U, came out at 0.7 to 1.4 times their measured conductivities, but Cr₂O₃ at 3.4 times.", "The strongest bonds set the cubic forces' share, which says little of a loosely held atom.", "The carriers' medians are weighted by the heat that each mode carries, and that of the free path needn't be the product of the other two. These medians follow whichever modes still carry the heat, so more scattering can raise them.", "Branches are counted from the lowest at each wavevector.", "The phonons' mesh has 405 wavevectors, and a listed mode's share of the heat is that of all its equivalent wavevectors together. The modes nearest Γ also stand for the longer waves that the mesh misses, so their shares, and those of the lowest frequencies, depend on the mesh. The four-phonon rates are sampled at random, so the lifetime and share of a mode that is scattered mostly that way can be far off.", "Tunnelling between branches is in the conductivity, and is left out of the shares of the heat and of the medians.", "The heat capacity and the diffusivity too are the vibrations' alone.", "Wavevectors q are in the reciprocal axes of the conventional cell.", "The values leave out spin–orbit coupling.", "The remaining notes are on the crystal's structure and ground state.", "In our tests on five chlorides and bromides, the gap in r²SCAN with a U was up to 1.5 eV too narrow.", "r²SCAN+U+rVV10 can choose the wrong magnetic order, or give one to a crystal that really has none."], "caution": "Some of these results are doubtful; see the notes after them.", "values": {"conductivity_W_per_m_K": 1.1, "conductivity_by_axis_W_per_m_K": {"a": 1.4, "b": 1.4, "c": null}, "isotopically_pure_conductivity_W_per_m_K": 1.1, "conductivity_in_100_nm_grains_W_per_m_K": 0.96, "frequency_below_which_heat_is_carried_in_100_nm_grains_cm-1": {"50%": 39, "90%": 76}, "percent_of_heat_by_the_lowest_three_branches_in_100_nm_grains": 49, "lattice_thermal_diffusivity_mm2_per_s": 0.65, "isochoric_heat_capacity_MJ_per_m3_K": 1.69, "heat_carriers": {"median_free_path_nm": 11, "median_speed_km_per_s": 1.9, "median_lifetime_ps": 5.1, "percent_of_heat_capacity_that_carries_half_the_heat": 1.5}, "frequency_below_which_heat_is_carried_cm-1": {"50%": 37, "90%": 73}, "percent_of_heat_by_frequency_cm-1": {"0 to 20": 15, "20 to 30": 23, "30 to 40": 17, "40 to 50": 19, "50 to 60": 8, "60 to 70": 8, "70 to 80": 3, "80 to 90": 1, "90 to 100": 1, "over 100": 5}, "percent_of_heat_by_branch": {"1": 18, "2": 18, "3": 16, "4": 15, "5": 16, "6": 8, "7 to 48": 10}, "modes_that_carry_the_most_heat": [{"branch": 4, "at": "q = (1/9, 0, 1/5)", "equivalent_wavevectors": 12, "frequency_cm-1": 27, "speed_km_per_s": 3.3, "lifetime_ps": 10, "percent_of_heat": 6.1}, {"branch": 3, "at": "q = (1/9, 0, 0)", "equivalent_wavevectors": 6, "frequency_cm-1": 26, "speed_km_per_s": 3.6, "lifetime_ps": 13, "percent_of_heat": 5.3}, {"branch": 2, "at": "q = (1/9, 0, 1/5)", "equivalent_wavevectors": 12, "frequency_cm-1": 17, "speed_km_per_s": 1.9, "lifetime_ps": 15, "percent_of_heat": 3.2}, {"branch": 2, "at": "q = (1/9, 0, 0)", "equivalent_wavevectors": 6, "frequency_cm-1": 15, "speed_km_per_s": 2.1, "lifetime_ps": 22, "percent_of_heat": 3.1}, {"branch": 1, "at": "q = (1/9, 0, 1/5)", "equivalent_wavevectors": 12, "frequency_cm-1": 16, "speed_km_per_s": 2.0, "lifetime_ps": 15, "percent_of_heat": 3.1}, {"branch": 5, "at": "q = (2/9, 0, 1/5)", "equivalent_wavevectors": 12, "frequency_cm-1": 50, "speed_km_per_s": 3.1, "lifetime_ps": 5.0, "percent_of_heat": 2.0}, {"branch": 4, "at": "q = (1/9, 0, 2/5)", "equivalent_wavevectors": 12, "frequency_cm-1": 30, "speed_km_per_s": 2.5, "lifetime_ps": 6.8, "percent_of_heat": 1.7}, {"branch": 5, "at": "q = (1/9, 0, 1/5)", "equivalent_wavevectors": 12, "frequency_cm-1": 33, "speed_km_per_s": 2.5, "lifetime_ps": 5.4, "percent_of_heat": 1.5}], "heat_capacity_weighted_anharmonic_linewidth_percent_of_frequency": 5.7, "that_linewidth_without_four_phonon_scattering_percent": 3.7, "cubic_forces_at_classical_thermal_displacements_percent_of_harmonic": 27, "four_phonon_percent_of_heat_carrying_phonons_scattering": 17, "tunnelling_percent_of_conductivity": 15}, "structure": {"cell": {"a": 6.155, "c": 11.708}, "sites": [["Ni", "2a", 0, 0, 0.25], ["Hf", "2c", "1/3", "2/3", 0.25], ["Cl", "12i", 0.0165, 0.3287, 0.131]], "relaxed_in": "r²SCAN+U+rVV10 (U = 2.4 eV on Ni)", "starting_structure": "a calculated one, made by putting other elements into a structure from the Materials Project or the Crystallography Open Database and relaxing it with the learned potential PET-OMat"}, "ground_state": {"method": "r²SCAN+U+rVV10", "program": "dft", "energy_above_hull_meV_per_atom": 0, "magnetic_order": "antiferromagnetic"}, "notes_on_the_results": {"notes": ["The lowest value by direction isn't settled, since much of it is tunnelling between modes, which this method overestimates across weakly bound layers or chains. So only the highest counts as a value.", "The conductivity would be 20% higher without four-phonon scattering, and 4% lower in the relaxation-time approximation.", "Our own correction for the longest sound waves, which phono3py's mesh samples poorly, gives 9% of the conductivity.", "The grains' walls are taken to scatter every phonon. The conductivity in grains includes 0.16 W/(m K) of tunnelling, which was calculated again with the walls' scattering added to the modes' widths.", "Tunnelling isn't calculated again for the mean values without four-phonon scattering and with one isotope of each element, but is held at 0.16 W/(m K).", "By the fitted force constants, the lowest optical mode at Γ is 23 cm⁻¹, moving the atoms mostly perpendicular to c, with 45% of its kinetic energy on Cl, 41% on Hf and 14% on Ni; and the lowest mode of the waves that double the cell, at A, is 16 cm⁻¹, moving the atoms mostly perpendicular to c, with 46% of its kinetic energy on Cl, 41% on Hf and 13% on Ni. Under 40 cm⁻¹ the fit can be off by tens of cm⁻¹, and can hide a weak instability. A mode can be low because its atoms are heavy, so these shares needn't show which atom is held most loosely.", "At 600 K its phonons are strongly damped. Heat then also shifts their frequencies, which is left out, and can change the value by a third or more.", "A separate calculation of its harmonic spectrum, by frozen waves, found no imaginary mode at its own wavevectors."]}, "run_times": {"this_property": ["Drawing of randomly displaced supercells: 1 s on 4 vCPUs (AMD EPYC).", "r²SCAN+U+rVV10 single point, 88 runs (spin-polarised): from 6 s (48 atoms, 2 k-points) to 2.8 min (80 atoms, 6 k-points) on 16 vCPUs, summing to 50 min.", "PBEsol+U single point (16 atoms, 32 k-points, spin-polarised): 10 s on 4 vCPUs (Intel Xeon).", "PBEsol+U relaxation (16 atoms, 32 k-points, spin-polarised, 8 steps): 83 s on 4 vCPUs (Intel Xeon).", "PBEsol+U relaxation, 2 runs (16 atoms, spin-polarised, 2 steps): 7 s (108 k-points) and 9 s (32 k-points) on 16 vCPUs.", "PBEsol+U single point with band energies, 3 runs (16 atoms, 108 k-points, spin-polarised): from 13 s (bands at 12 k-points) to 27 s (bands at 40 k-points) on 16 vCPUs, summing to 55 s.", "PBEsol+U DFPT permittivity and Born charges with their ground state (16 atoms, 32 k-points, further k-points of its own for the field's response, spin-polarised): 46 s on 16 vCPUs (Intel Xeon).", "phono3py and FourPhonon, phonon Boltzmann transport with three-phonon scattering and randomly sampled four-phonon processes, after a fit of force constants to given forces (16 atoms, 405 three-phonon q-points): 2.4 min on 16 vCPUs (Intel Xeon).", "Together these used 15 vCPU-hours."]}}